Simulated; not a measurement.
{"formula": "Li2YNpO6", "space_group": "R-3", "property": "spin–orbit splittings at the band edges", "method": {"name": "r²SCAN with spin–orbit coupling", "program": "dft", "known_error": "In our tests on 11 semiconductors with no atom heavier than tellurium, r²SCAN's split-off energies were typically 5% under the measured ones (in Carrier and Wei, arXiv:cond-mat/0403409), while its gaps are usually too narrow, and its spin splittings have had only one test against measurement (Sakano et al., arXiv:1205.3005)."}, "notes": ["The bands, and so the gap, were made self-consistent with spin–orbit coupling, with no atom moved.", "The crystal has an inversion, which with time reversal keeps every level twofold, so no band's spins are split.", "Coordinates of k are in the reciprocal axes of the conventional cell.", "The remaining notes are on the crystal's structure and ground state.", "Where empty 5f levels set the gap, that in r²SCAN can be far narrower than a hybrid functional's, and we haven't tested it against measurement.", "With spin–orbit coupling a gap in r²SCAN is usually too narrow, so it needn't be nearer the real one than the gap without."], "structure": {"cell": {"a": 5.306, "c": 15.391}, "sites": [["Li", "6c", 0, 0, 0.2032], ["Y", "3a", 0, 0, 0], ["Np", "3b", 0, 0, 0.5], ["O", "18f", 0.008, 0.3613, 0.2389]], "relaxed_in": "r²SCAN", "starting_structure": "a calculated one from the Alexandria database"}, "values": {"r²SCAN_gap_without_the_coupling_eV": 1.44, "r²SCAN_gap_with_the_coupling_eV": 1.15, "valence_top_at": "zone-boundary point k = (0, 0.5, 1)", "conduction_bottom_at": "zone-boundary point k = (0.5, 0, 0.5)", "valence_spin_splitting_meV": 0, "valence_spin_splitting_coefficient_α_eV_Å": 0, "conduction_spin_splitting_meV": 0, "conduction_spin_splitting_coefficient_α_eV_Å": 0}, "ground_state": {"method": "r²SCAN", "program": "dft", "energy_above_hull_meV_per_atom": 62, "magnetic_order": "none"}, "notes_on_the_results": {"notes": ["Without the coupling, neither edge is a threefold level that lies clear of the other bands, so no split-off energy is given."]}, "run_times": {"this_property": ["r²SCAN+SOC single point with band energies (10 atoms, 81 k-points, with a search for the band edges over many further k-points): 75 s on 16 vCPUs (Intel Xeon)."]}}